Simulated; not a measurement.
{"formula": "Ba8AuZn2", "space_group": "C2/m", "property": "orbital make-up of the electronic states", "method": {"name": "r²SCAN, with Löwdin's projections of the states", "program": "our DFT code", "known_error": "In our tests on 61 crystals, our DFT code and VASP agreed within 0.05 eV on a centre and 1 point on a share nine times in ten, but another choice of orbitals often changes a share by 10 to 60% of itself, and typically moves a centre by 0.1 eV, or by 0.3 for an early metal's d and 0.7 for a metal's p."}, "notes": ["Our DFT code projects the states on free atoms' orbitals, made orthogonal by Löwdin's method, and our own script averages over energy, so counts and shares are approximate.", "A shell's centre is the mean energy of the middle 80% of its filled states, over all its element's atoms, and its marks are the means around their 10% and 90% points. Its count includes its share of the bonds, so a formally empty shell has one too.", "In our tests against measurement (in arXiv:1505.05245 and arXiv:2007.11150), r²SCAN put the d states of Zn and Cd 1.6 to 3.2 eV too high.", "Energies are from the Fermi level, and states are counted down to −12 eV, or −17 for Ba 5p and Zn 3d. A shell may have gaps between its marks, so its centre is a mean and needn't be a level. Weight in a distant band can pull a mark far out, and the centre too.", "Densities of states are of both spins, and are converged to about 5%, except beside narrow peaks and in dips. Those at the Fermi level are averaged over about 0.1 eV, so beside a steep edge they take in its tail.", "The rest of the states lies in shells that aren't named, such as most elements' outer s, or in no orbital, as between the atoms. Most metals' empty p shells aren't projected on, so their neighbours' counts and shares take in part of that weight.", "The empty d shell of Ba is projected on for the shares, and not for the counts.", "The d shell of Ba is wide enough to take in part of the neighbours' states, so its weight at the Fermi level can be too high.", "These states are calculated without spin–orbit coupling, which would split Au 5d and Ba 5p.", "The remaining notes are on the crystal's structure and ground state.", "r²SCAN can give a metal moments that are too large, or that the real one lacks, and can choose the wrong order."], "caution": "The crystal's structure or ground state is in some doubt; see the notes after the results.", "structure": {"cell": {"a": 21.247, "b": 5.84, "c": 7.992, "beta": 102.15}, "sites": [["Ba", "4i", 0.0887, 0, 0.4141], ["Ba", "4i", 0.1619, 0, 0.9685], ["Ba", "4i", 0.2854, 0, 0.668], ["Ba", "4i", 0.4591, 0, 0.1944], ["Au", "2a", 0, 0, 0], ["Zn", "4i", 0.3058, 0, 0.2634]], "relaxed_in": "r²SCAN", "starting_structure": "a calculated one from the Alexandria database"}, "values": {"filled_shells": {"Ba 5p": {"electrons_per_atom": 6.0, "centre_eV": -14.49, "lower_mark_eV": -14.8, "upper_mark_eV": -14.2}, "Au 5d": {"electrons_per_atom": 9.8, "centre_eV": -4.42, "lower_mark_eV": -4.5, "upper_mark_eV": -4.4}, "Zn 3d": {"electrons_per_atom": 10.0, "centre_eV": -7.07, "lower_mark_eV": -7.1, "upper_mark_eV": -7.0}}, "states_at_the_fermi_level_per_eV_per_atom": 1.02, "mean_states_per_eV_per_atom_in_ranges_from_the_fermi_level": {"−1.5 to 0 eV": 0.88, "−0.3 to 0 eV": 1.09, "0 to 0.3 eV": 1.06, "0 to 1.5 eV": 1.23}, "shares_at_the_fermi_level_percent": {"Ba 5d": 78, "the rest": 22}, "states_at_the_fermi_level_per_eV_per_atom_of_its_element": {"Ba 5d": 1.09, "Au 5d": 0.051, "Zn 3d": 0.005}}, "ground_state": {"method": "r²SCAN", "program": "our DFT code", "energy_above_hull_meV_per_atom": 60, "magnetic_order": "ferromagnetic", "kind_of_order_is_decided_in_this_method": false}, "notes_on_the_results": {"notes": ["Within 1.5 eV of the Fermi level the density of states, per eV and atom and averaged over about 0.1 eV, is highest (1.65) at the upper end of that range. Within 1.5 eV of the Fermi level it is lowest (0.42) at the lower end of that range.", "The remaining notes are on the crystal's structure and ground state.", "The magnetic order is undecided, since no order with opposed spins was tried."]}, "run_times": {"this_property": ["Our DFT code, r²SCAN single point with density of states, 4 runs (11 atoms, 1,296-point k-mesh for the density of states, spin-polarised): from 11 min (700 k-points) to 24 min (245 k-points) on 16 vCPUs (Intel Xeon), summing to 69 min.", "Of these, the runs added for the analysis of the shells (methods run: r²SCAN) used 8.8 vCPU-hours.", "Of these, the runs added for the analysis of the Fermi level (methods run: r²SCAN) used 9.5 vCPU-hours.", "A calculation may also rest on runs that weren't added for it."]}}